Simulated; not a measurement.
{"formula": "In2SnMoO8", "space_group": "Cmmm", "property": "Bader charges", "method": {"name": "r²SCAN, with Bader's analysis of the density", "program": "our DFT code", "known_error": "In our tests on over 100 crystals, our DFT code's and VASP's mean charges of an element differed by 0.01 e in the median, and by about 0.3 e at most, in perchlorates, where our DFT code's match a calculation with all the electrons."}, "notes": ["Sites are numbered by element in the order of the structure's list, and are given only where an element's atoms differ by 0.05 e or more.", "A Bader charge is not an oxidation state: in a salt it's usually smaller, and in an alloy it also counts how the atoms share the space.", "Our own script averages the atoms' charges, and gives any maximum of the density on a bond between two like atoms of a non-metal or metalloid to those atoms.", "The values leave out spin–orbit coupling.", "The remaining notes are on the crystal's structure and ground state.", "The gap in r²SCAN is typically 20 to 30% too narrow, by our tests."], "values": {"mean_charges_e": {"In": 2.04, "Sn": 2.59, "Mo": 2.93, "O": -1.2}, "charges_of_unlike_sites_e": {"O1": -1.26, "O2": -1.16, "O3": -1.19}, "mean_basin_volumes_Å3": {"In": 11.3, "Sn": 10.5, "Mo": 8.5, "O": 13.3}}, "structure": {"cell": {"a": 6.675, "b": 6.934, "c": 6.384}, "sites": [["In", "4k", 0, 0, 0.2518], ["Sn", "2b", 0.5, 0, 0], ["Mo", "2c", 0.5, 0, 0.5], ["O", "4g", 0.2047, 0, 0], ["O", "4h", 0.2141, 0, 0.5], ["O", "8n", 0, 0.317, 0.2717]], "relaxed_in": "r²SCAN", "starting_structure": "a calculated one from the Alexandria database"}, "ground_state": {"method": "r²SCAN", "program": "our DFT code", "energy_above_hull_meV_per_atom": 84, "magnetic_order": "none"}, "run_times": {"this_property": ["Our DFT code, r²SCAN single point with Bader charges (12 atoms, 256 k-points): 13 s on 4 vCPUs (AMD EPYC)."]}}